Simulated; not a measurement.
{"formula": "URhGa5", "space_group": "P4/mmm", "property": "relaxed structure and formation energy", "method": {"name": "r²SCAN", "program": "dft", "known_error": "On compounds of Pa to Cm in our tests, with or without rVV10, it missed over 50 measured formation enthalpies by 0.07 to 0.08 eV per atom and 147 volumes by 2.2% on average."}, "notes": ["A learned potential took the relaxation's first steps, and DFT finished it. No distortion of lower symmetry was looked for, except any that an order of spins or orbitals brings, so the crystal may be unstable against one.", "The values with spin–orbit coupling rest on a further run, with no atom moved and the spins started along c. All the others leave it out. With Pa to Cm we haven't tested the coupling's effect on the formation energy, which can differ much between functionals.", "The hull is built from a list of measured and predicted phases of these elements, in the same method. Most of those were relaxed by a learned potential and then loosely by DFT, which in a few left the potential's cell as it was.", "In our tests the cohesive energies of 22 transition metals missed by 0.4 eV per atom on average, and a compound carries its elements' errors in proportion.", "In our tests the cohesive energies of Th to Cm missed by up to 1 eV per atom.", "The states at the Fermi level are averaged over about 0.1 eV.", "A label such as Ga1 counts that element's sites, in the structure's order.", "The formation energy is relative to α-U, fcc Rh and α-Ga.", "Our list of phases has no other structure of this formula, so none was compared.", "A partly filled 5f shell has several states in r²SCAN, and a calculation can end in one that is up to 0.1 eV per atom above the lowest, with another gap and another ranking of the magnetic orders. In our tests, r²SCAN's volumes for metals with moments on uranium ran from 4% too small to 7% too large.", "The moments on uranium are the spins alone, without the orbital moment, which opposes the spin and is usually as large or larger. The real moments on uranium, and their order, may be quite different, and in many such metals they vanish.", "Uranium has no stable isotope, so this crystal is radioactive.", "DFT can miss strong correlation in the 5f bands of uranium, so the real states at the Fermi level may be quite different.", "r²SCAN can give a metal moments that are too large, or that the real one lacks, and can choose the wrong order."], "values": {"formation_energy_eV_per_atom": -0.546, "energy_above_hull_meV_per_atom": 0, "cohesive_energy_eV_per_atom": 4.13, "band_gap_eV": 0.0, "states_at_fermi_level_per_eV_per_atom": 0.38, "unenhanced_sommerfeld_coefficient_mJ_per_K2_per_mol_of_atoms": 0.9, "density_g_per_cm3": 9.05, "volume_Å3_per_atom": 18.08, "magnetic_order": "antiferromagnetic", "kind_of_order_is_decided_in_this_method": true, "net_moment_μB_per_formula_unit": 0.0, "formation_energy_with_spin_orbit_eV_per_atom": -0.543, "band_gap_with_spin_orbit_eV": 0.0, "states_at_fermi_level_with_spin_orbit_per_eV_per_atom": 0.23, "dimensions_of_bonding": 3, "is_polar": false, "nearest_neighbours_Å": {"Rh–Ga": 2.53, "Ga–Ga": 2.69, "U–Ga": 3.0}, "neighbours": {"U": "12 Ga (8 at 3.00 and 4 at 3.03 Å) and 2 Rh at 3.44 Å", "Rh": "8 Ga at 2.53 Å and 2 U at 3.44 Å", "Ga1": "8 Ga at 3.00 Å and 4 U at 3.03 Å [cuboctahedron]", "Ga2": "2 Rh at 2.53 Å, 7 Ga (1 at 2.69, 2 at 3.00 and 4 at 3.03 Å) and 2 U at 3.00 Å"}, "lowest_mixture_of_other_formulas": [{"formula": "U2RhGa8", "space_group": "P4/mmm", "share_of_atoms": 0.786, "formation_energy_eV_per_atom": -0.493, "structure_is_by_analogy": true}, {"formula": "RhGa2", "space_group": "Pnma", "share_of_atoms": 0.214, "formation_energy_eV_per_atom": -0.578, "structure_is_from": "OQMD"}], "energy_above_that_mixture_meV_per_atom": -35}, "structure": {"cell": {"a": 4.29, "c": 6.878}, "sites": [["U", "1a", 0, 0, 0], ["Rh", "1b", 0, 0, 0.5], ["Ga", "1c", 0.5, 0.5, 0], ["Ga", "4i", 0, 0.5, 0.3041]], "relaxed_in": "r²SCAN", "before_relaxation": {"source": "a calculated one from the Materials Project", "space_group": "P4/mmm", "cell": {"a": 4.3, "c": 6.877}, "sites": [["U", "1a", 0, 0, 0], ["Rh", "1b", 0, 0, 0.5], ["Ga", "1c", 0.5, 0.5, 0], ["Ga", "4i", 0, 0.5, 0.3038]]}}, "measured": ["Measurements find no magnetic order, from the magnetic susceptibility (quoted by Matsumoto et al., arXiv:1307.4231, 2013)."], "notes_on_the_results": {"notes": ["The relaxed crystal is itself among the listed phases, one from the Materials Project, and the Materials Project or the COD lists a sample in its space group."]}, "run_times": {"relaxation_and_ground_state": ["r²SCAN single point, 10 runs: from 10 s (7 atoms, 384 k-points, light settings) to 94 s (14 atoms, 200 k-points, spin-polarised, light settings) on 4 vCPUs (AMD EPYC), summing to 8.3 min.", "r²SCAN single point, 3 runs (14 atoms, spin-polarised): from 23 s (192 k-points, light settings) to 68 s (392 k-points) on 16 vCPUs (AMD EPYC), summing to 2.0 min.", "r²SCAN relaxation, 2 runs (spin-polarised): 58 s (7 atoms, 294 k-points, 6 steps) and 64 s (14 atoms, 147 k-points, 5 steps) on 16 vCPUs (AMD EPYC).", "r²SCAN single point with band energies (14 atoms, 392 k-points, bands at 99 k-points, spin-polarised): 67 s on 16 vCPUs (AMD EPYC).", "r²SCAN single point with density of states (14 atoms, 75 k-points, 600-point k-mesh for the density of states, spin-polarised): 56 s on 16 vCPUs (AMD EPYC).", "r²SCAN+SOC single point with density of states (14 atoms, 75 k-points, 600-point k-mesh for the density of states): 3.0 min on 16 vCPUs (AMD EPYC).", "Together these used 3.0 vCPU-hours."]}}